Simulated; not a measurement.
{"formula": "BaEuAg2", "space_group": "Pmn2_1", "property": "orbital make-up of the electronic states", "method": {"name": "r²SCAN, with Löwdin's projections of the states", "program": "our DFT code", "known_error": "In our tests on 61 crystals, our DFT code and VASP agreed within 0.05 eV on a centre and 1 point on a share nine times in ten, but another choice of orbitals often changes a share by 10 to 60% of itself, and typically moves a centre by 0.1 eV, or by 0.3 for an early metal's d and 0.7 for a metal's p."}, "notes": ["Our DFT code projects the states on free atoms' orbitals, made orthogonal by Löwdin's method, and our own script averages over energy, so counts and shares are approximate.", "A shell's centre is the mean energy of the middle 80% of its filled states, over all its element's atoms, and its marks are the means around their 10% and 90% points. Its count includes its share of the bonds, so a formally empty shell has one too.", "Energies are from the Fermi level, and states are counted down to −12 eV, or −17 for Ba 5p and Eu 5d. A shell may have gaps between its marks, so its centre is a mean and needn't be a level. Weight in a distant band can pull a mark far out, and the centre too.", "Densities of states are of both spins, and are converged to about 5%, except beside narrow peaks and in dips. Those at the Fermi level are averaged over about 0.1 eV, so beside a steep edge they take in its tail.", "The rest of the states lies in shells that aren't named, such as most elements' outer s, or in no orbital, as between the atoms. Most metals' empty p shells aren't projected on, so their neighbours' counts and shares take in part of that weight.", "The empty d shell of Ba is projected on for the shares, and not for the counts.", "The d shells of Ba and Eu are wide enough to take in part of the neighbours' states, so their weight in the filled states and at the Fermi level can be too high.", "These states are calculated without spin–orbit coupling, which would split Ba 5p and Eu 4f.", "The remaining notes are on the crystal's structure and ground state.", "r²SCAN puts Eu's filled 4f levels too high, which narrows the gap of a compound of divalent Eu or closes it, and its volume can be 5% too small.", "r²SCAN can choose the wrong magnetic order in a metal."], "values": {"filled_shells": {"Ba 5p": {"electrons_per_atom": 6.0, "centre_eV": -14.34, "lower_mark_eV": -14.6, "upper_mark_eV": -14.2}, "Eu 5d": {"electrons_per_atom": 1.6, "centre_eV": -1.87, "lower_mark_eV": -5.1, "upper_mark_eV": -0.2}, "Eu 4f": {"electrons_per_atom": 6.9, "centre_eV": -0.44, "lower_mark_eV": -0.5, "upper_mark_eV": -0.4}, "Ag 4d": {"electrons_per_atom": 9.8, "centre_eV": -5.02, "lower_mark_eV": -5.5, "upper_mark_eV": -4.5}}, "states_at_the_fermi_level_per_eV_per_atom": 0.65, "mean_states_per_eV_per_atom_in_ranges_from_the_fermi_level": {"−1.5 to 0 eV": 1.52, "−0.3 to 0 eV": 0.75, "0 to 0.3 eV": 0.66, "0 to 1.5 eV": 1.03}, "shares_at_the_fermi_level_percent": {"Ba 5d": 33, "Eu 5d": 28, "Eu 4f": 8, "Ag 4d": 2, "the rest": 29}, "states_at_the_fermi_level_per_eV_per_atom_of_its_element": {"Ba 5d": 0.85, "Eu 5d": 0.72, "Eu 4f": 0.21, "Ag 4d": 0.026}}, "structure": {"cell": {"a": 4.842, "b": 8.396, "c": 6.369}, "sites": [["Ba", "2a", 0, 0.0737, 0], ["Eu", "2a", 0, 0.5663, 0.2361], ["Ag", "2a", 0, 0.239, 0.4938], ["Ag", "2a", 0, 0.693, 0.7509]], "relaxed_in": "r²SCAN", "starting_structure": "a calculated one from the Open Quantum Materials Database"}, "ground_state": {"method": "r²SCAN", "program": "our DFT code", "energy_above_hull_meV_per_atom": 15, "magnetic_order": "ferromagnetic"}, "notes_on_the_results": {"notes": ["Within 1.5 eV of the Fermi level the density of states, per eV and atom and averaged over about 0.1 eV, is highest (8.39) at −0.45 eV. It stays above half of that from −0.53 to −0.33 eV. Within 1.5 eV of the Fermi level it is lowest (0.11) at −1.35 eV."]}, "run_times": {"this_property": ["Our DFT code, r²SCAN single point with density of states, 2 runs (8 atoms, 240 k-points, 1,232-point k-mesh for the density of states, spin-polarised): 3.3 to 3.9 min each on 16 vCPUs (Intel Xeon).", "Of these, the runs added for the analysis of the shells (methods run: r²SCAN) used 62 vCPU-minutes.", "Of these, the runs added for the analysis of the Fermi level (methods run: r²SCAN) used 53 vCPU-minutes.", "A calculation may also rest on runs that weren't added for it."]}}